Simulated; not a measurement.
{"formula": "Tl3BSe3", "space_group": "P2_1/m", "property": "Seebeck coefficient against doping and temperature", "of": {"carriers": "electrons"}, "method": {"name": "Boltzmann equation at a constant relaxation time, on HSE06's bands with spin–orbit coupling, as our own script fitted them to its levels and r²SCAN's", "program": "The DFT code and BoltzTraP2 26.3.1", "known_error": "In our tests on 16 doped crystals with gaps under 1 eV in r²SCAN, it missed 66 measured coefficients by 20 μV/K in the median, and nine in ten by under 70. Our checks add no k-points between the lines that a note describes, so a value can occasionally be off by several times what they show, above all where many bands cross near an edge, as in a supercell."}, "notes": ["Each mass is that of one parabolic band with as many electrons and the same conductivity or Seebeck coefficient.", "The values without an axis are for grains of all orientations side by side. In so low a symmetry the axes are the conductivity's principal ones, which are found anew at each doping and temperature.", "While one sign of carrier conducts, the coefficient depends on how the relaxation time changes with energy, and not on its length. The second set of values has scattering in proportion to the density of states, which in doped crystals missed measurements by more, nearly always falling short, and sometimes had the wrong sign.", "The highest power factor is sought among the dopings of 10¹⁷ to 10²¹ per cm³ that give the coefficient the carriers' own sign, and leave the Fermi level within 0.5 eV of the gap.", "Doping only moves the Fermi level in the static crystal's bands, which is crude at 10²¹ per cm³. Phonon drag and polarons are left out, and whether the crystal can be so doped or so heated isn't calculated.", "The remaining notes are on the crystal's structure and ground state.", "Without spin–orbit coupling, a narrow gap in r²SCAN+rVV10 of a compound of Sb, Te, Hg or Tl can be too wide as well as too narrow.", "With spin–orbit coupling a gap in r²SCAN+rVV10 is usually too narrow, so it needn't be nearer the real one than the gap without."], "caution": "Some of these results are doubtful; see the notes after them.", "structure": {"cell": {"a": 5.546, "b": 10.098, "c": 6.832, "beta": 97.01}, "sites": [["Tl", "2e", 0.1921, 0.25, 0.0201], ["Tl", "4f", 0.2679, 0.5571, 0.6672], ["B", "2e", 0.6071, 0.25, 0.7389], ["Se", "2e", 0.3106, 0.25, 0.5519], ["Se", "4f", 0.2456, 0.5822, 0.1669]], "relaxed_in": "r²SCAN+rVV10", "starting_structure": "a measured one from the Crystallography Open Database"}, "values": {"net_doping_per_cm3": [1e+18, 1e+19, 1e+20, 1e+21], "seebeck_coefficient_microvolt_per_K": {"300 K": [-460, -272, -118, -27], "600 K": [-571, -374, -190, -55], "900 K": [-615, -430, -238, -82]}, "seebeck_coefficient_with_scattering_by_density_of_states_microvolt_per_K": {"300 K": [-361, -175, -69, -11], "600 K": [-487, -293, -129, -24], "900 K": [-542, -359, -176, -40]}, "seebeck_coefficient_by_axis_microvolt_per_K": {"best conducting": {"300 K": [-462, -274, -120, -26], "600 K": [-573, -376, -192, -50], "900 K": [-619, -430, -238, -74]}, "second": {"300 K": [-454, -266, -114, -18], "600 K": [-563, -367, -183, -42], "900 K": [-605, -418, -226, -68]}, "third": {"300 K": [-465, -277, -120, -44], "600 K": [-580, -384, -200, -84], "900 K": [-623, -451, -262, -116]}}, "conductivity_over_relaxation_time_1e18_per_ohm_m_s": {"300 K": [0.083, 0.8, 6.8, 47], "600 K": [0.067, 0.66, 6.2, 45], "900 K": [0.06, 0.59, 5.6, 43]}, "conductivity_over_relaxation_time_by_axis_1e18_per_ohm_m_s": {"best conducting": {"300 K": [0.12, 1.1, 9.7, 70], "600 K": [0.096, 0.95, 8.9, 66], "900 K": [0.086, 0.85, 8.1, 62]}, "second": {"300 K": [0.093, 0.9, 7.3, 43], "600 K": [0.072, 0.71, 6.5, 41], "900 K": [0.062, 0.6, 5.7, 38]}, "third": {"300 K": [0.039, 0.38, 3.3, 28], "600 K": [0.033, 0.33, 3.1, 29], "900 K": [0.032, 0.31, 3.0, 30]}}, "undoped_seebeck_coefficient_microvolt_per_K": {"600 K": -130, "900 K": -95}, "undoped_seebeck_coefficient_with_scattering_by_density_of_states_microvolt_per_K": {"600 K": null, "900 K": -21}, "undoped_seebeck_coefficient_by_axis_microvolt_per_K": {"best conducting": {"600 K": -304, "900 K": -248}, "second": {"600 K": 195, "900 K": 159}, "third": {"600 K": -444, "900 K": -299}}, "undoped_conductivity_over_relaxation_time_1e18_per_ohm_m_s": {"600 K": 0.00016, "900 K": 0.01}, "undoped_conductivity_over_relaxation_time_by_axis_1e18_per_ohm_m_s": {"best conducting": {"600 K": 0.00021, "900 K": 0.013}, "second": {"600 K": 0.00019, "900 K": 0.012}, "third": {"600 K": 8.8e-05, "900 K": 0.0057}}, "undoped_carriers_of_each_sign_per_cm3": {"600 K": 1300000000000000.0, "900 K": 9.5e+16}, "fermi_level_above_the_conduction_band_bottom_eV": {"300 K": [-0.07, 0.0, 0.09, 0.34], "600 K": [-0.2, -0.08, 0.05, 0.33], "900 K": [-0.37, -0.19, 0.01, 0.31]}, "conductivity_mass_in_electron_masses": {"300 K": [0.34, 0.35, 0.42, 0.6], "600 K": [0.42, 0.42, 0.46, 0.62], "900 K": [0.48, 0.48, 0.5, 0.65]}, "seebeck_mass_in_electron_masses": {"300 K": [0.77, 0.81, 0.95, 0.9], "600 K": [0.91, 0.92, 0.95, 0.93], "900 K": [0.94, 0.94, 0.95, 0.95]}, "highest_power_factor_over_relaxation_time_1e10_W_per_m_K2_s": {"300 K": 9.6, "600 K": 23, "900 K": 38}, "doping_at_that_power_factor_per_cm3": {"300 K": 8e+19, "600 K": 2e+20, "900 K": 3e+20}, "seebeck_coefficient_at_that_power_factor_microvolt_per_K": {"300 K": -132, "600 K": -149, "900 K": -154}, "gap_of_these_bands_eV": 1.1}, "ground_state": {"method": "r²SCAN+rVV10", "program": "dft", "energy_above_hull_meV_per_atom": 0, "magnetic_order": "none"}, "notes_on_the_results": {"notes": ["The bands are r²SCAN's, corrected by a fit to HSE06's own levels at 37 k-points. Near the edges the fit misses a point that is left out of it by about 4 meV, on average.", "The bands have a gap of 1.10 eV, against a gap of 0.95 eV in r²SCAN with spin–orbit coupling.", "Within 0.3 eV of their bottom, the conduction bands have minima at a point near k = (0.43, 0, 0.43) (2 valleys) and at a point near k = (0.06, 0, 0.4) (2 valleys, 0.05 eV higher). Here k is in the reciprocal axes of the conventional cell. Valleys with a barrier of under 15 meV between them count as one. Where two bands cross, the interpolation can make the crossing look like a valley.", "The sums count the calculated bands' states within 1.2 eV of the band edges, with BoltzTraP2's limit on the Fermi function's argument (fd._FD_XMAX) set to 60. For the second set, our script finds the mean squared velocity at each energy in bins of 0.005 meV, on up to eight randomly shifted k-meshes.", "BoltzTraP2 interpolated the bands from 1,157 k-points that symmetry leaves distinct, and misses further points near the edges by about 2 meV. The crystal's lattice planes lie up to 10.1 Å apart, so each k-point near a band edge was put on a line of 12 across the zone, at right angles to those planes. As a check, the sums were repeated with lines of half as many, and with a Fourier series that is smoother from one line to the next, each time with other random shifts. That changes the given tables of Seebeck coefficients and conductivities by 4% or less, with a coefficient's size taken as at least 86 μV/K and at most 500. Any that it changes by over 5%, or doesn't give, is null, as is an axis's coefficient wherever its conductivity is. So is any mass or power factor that rests on one, or itself changes by over 10%, or whose best doping isn't settled.", "The undoped crystal's own electrons and holes change the coefficient by 10 μV/K or more up to 10¹⁸ per cm³ at 900 K, and the second set's often at heavier doping and lower temperature too. Those values hang on the gap, and on giving electrons and holes the same relaxation time.", "The undoped values hang on the gap, and the coefficient above all on the assumption that electrons and holes have the same relaxation time. At 600 and 900 K they hold only for a perfect crystal, since a real one's defects can outnumber so few carriers. At 300 K so few carriers cross the gap that they aren't given."]}, "run_times": {"this_property": ["r²SCAN single point (14 atoms, 24 k-points): 13 s on 4 vCPUs (AMD EPYC).", "r²SCAN single point (14 atoms, 108 k-points): 11 s on 16 vCPUs (AMD EPYC).", "r²SCAN single point with band energies, 3 runs (14 atoms, 24 k-points): from 10 s (bands at 57 k-points) to 13 s (bands at 78 k-points) on 16 vCPUs (AMD EPYC), summing to 33 s.", "r²SCAN+SOC single point with band energies, 9 runs (14 atoms, 24 k-points): from 9 s (bands at 5 k-points) to 1.9 min (bands at 64 k-points) on 16 vCPUs, summing to 7.6 min.", "Gaussian-process model of a hybrid's correction to the bands, 3 runs: 1 to 3 s each on 4 vCPUs (AMD EPYC), summing to 6 s.", "HSE06+SOC single point with band energies, 3 runs (14 atoms, 12 k-points, light settings): from 1.8 min to 2.2 min (both of those: bands at 9 k-points) on 32 vCPUs (Intel Xeon), summing to 5.9 min.", "r²SCAN+SOC single point with band energies, 9 runs (14 atoms, 24 k-points, bands at 82 k-points): 73 s to 3.3 min each on 16 vCPUs (Intel Xeon), summing to 17 min.", "BoltzTraP2, band interpolation and Boltzmann transport, 3 runs (14 atoms, 10 bands): from 16 s to 25 s (both of those: 1,157 irreducible k-points) on 4 vCPUs (AMD EPYC), summing to 59 s.", "BoltzTraP2, band interpolation and search for valleys (14 atoms, 10 bands, 425 irreducible k-points): 6 s on 4 vCPUs (AMD EPYC).", "Together these used 9.9 vCPU-hours."]}}